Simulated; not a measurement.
{"formula": "TlBrF", "space_group": "Pm", "property": "relaxed structure and formation energy", "method": {"name": "r²SCAN+rVV10", "program": "our DFT code", "known_error": "On layered crystals in our tests, it missed measured formation enthalpies by 0.08 eV per atom and volumes by 1.9% on average; but in 131 F-rich crystals, r²SCAN+rVV10, mostly without a U, made every volume smaller than the measured one, by 6% on average. Its competing phases and elements may have used any of our builds. Put on one zero, their energies agreed within 0.13 meV per atom in nine of ten, but about one magnetic run in fifty ended in another state."}, "notes": ["A learned potential took the relaxation's first steps, and DFT finished it. No distortion of lower symmetry was looked for, except any that an order of spins or orbitals brings, so the crystal may be unstable against one.", "The values with spin–orbit coupling rest on a further run, with no atom moved. All the others leave it out. In our tests on six compounds, our DFT code and VASP differed by 0.01 eV per atom on average in the coupling's effect on the formation energy.", "The hull is built from a list of measured and predicted phases of these elements, in the same method. Most of those were relaxed by a learned potential and then loosely by DFT, which in a few left the potential's cell as it was.", "Without spin–orbit coupling, which lowers free atoms of Tl, Pb, Bi and Po, the cohesive energy is too high.", "A label such as Tl1 counts that element's sites, in the structure's order.", "The formation energy is relative to hcp Tl, solid Br₂ and F₂ molecules.", "Our list of phases has no other structure of this formula, so none was compared.", "The gap of a halide in r²SCAN+rVV10 is typically 25 to 35% too narrow, by our tests."], "values": {"formation_energy_eV_per_atom": -1.363, "energy_above_hull_meV_per_atom": 24, "cohesive_energy_eV_per_atom": 2.94, "band_gap_eV": 1.91, "gap_is_direct": false, "least_direct_gap_eV": 2.05, "density_g_per_cm3": 6.83, "volume_Å3_per_atom": 24.58, "magnetic_order": "none", "formation_energy_with_spin_orbit_eV_per_atom": -1.315, "band_gap_with_spin_orbit_eV": 1.86, "least_direct_gap_with_spin_orbit_eV": 2.0, "dimensions_of_bonding": 2, "is_polar": true, "nearest_neighbours_Å": {"Tl–F": 2.13, "Tl–Br": 2.6}, "neighbours": {"Tl1": "3 F (2 at 2.62 and 1 at 2.89 Å) and 5 Br (2 at 3.48, 2 at 3.52 and 1 at 3.57 Å) [1 more Br at 3.84 Å]", "Tl2": "3 F (1 at 2.13 and 2 at 2.29 Å) and 3 Br (1 at 2.60 and 2 at 2.77 Å) [TlF₃Br₃ octahedron, angles 78 to 114°]", "Br1": "2 Tl at 2.77 Å (88° apart)", "Br2": "5 Tl (1 at 2.60, 2 at 3.48 and 2 at 3.52 Å)", "F1": "3 Tl (2 at 2.29 and 1 at 2.89 Å, the nearest two 114° apart)", "F2": "3 Tl (1 at 2.13 and 2 at 2.62 Å)"}, "shortest_distances_of_other_pairs_Å": {"Tl–Tl": 3.85}, "lowest_mixture_of_other_formulas": [{"formula": "Tl2F5", "space_group": "P6_3mc", "share_of_atoms": 0.467, "formation_energy_eV_per_atom": -2.076, "structure_is_by_analogy": true}, {"formula": "Tl2Br3", "space_group": "C2/c", "share_of_atoms": 0.444, "formation_energy_eV_per_atom": -0.826, "structure_is_from": "the Materials Project"}, {"formula": "TlBr3", "space_group": "C2/m", "share_of_atoms": 0.089, "formation_energy_eV_per_atom": -0.577, "structure_is_by_analogy": true}], "energy_above_that_mixture_meV_per_atom": 24}, "structure": {"cell": {"a": 5.614, "b": 3.854, "c": 6.846, "beta": 95.37}, "sites": [["Tl", "1a", 0, 0, 0], ["Tl", "1b", 0.2975, 0.5, 0.5166], ["Br", "1a", 0.5728, 0, 0.3546], ["Br", "1b", 0.4823, 0.5, 0.88], ["F", "1a", 0.1067, 0, 0.595], ["F", "1b", 0.0533, 0.5, 0.259]], "relaxed_in": "r²SCAN+rVV10", "before_relaxation": {"source": "a calculated one from the Alexandria database", "space_group": "Pm", "cell": {"a": 6.019, "b": 3.927, "c": 7.04, "beta": 97.05}, "sites": [["Tl", "1a", 0, 0, 0], ["Tl", "1b", 0.2953, 0.5, 0.5196], ["Br", "1a", 0.5589, 0, 0.3713], ["Br", "1b", 0.4645, 0.5, 0.8836], ["F", "1a", 0.1105, 0, 0.592], ["F", "1b", 0.0667, 0.5, 0.2538]]}}, "notes_on_the_results": {"notes": ["Through its 5 Br and 3 F, Tl1 shares faces with 2 Tl, edges with 4 Tl, and corners with 10 Tl. Through its 3 Br and 3 F, Tl2 shares edges with 4 Tl, and corners with 6 Tl (Tl–F/Br–Tl 118 to 135°).", "The strongest bonds, judged by their lengths, form layers, and the shortest contact between those is Br–F at 3.28 Å.", "No moments survive from a start with parallel spins.", "The band gap is indirect, from the zone-boundary point k = (0.5, 0, 0) to Γ. The least direct gap lies at the zone-boundary point k = (0.5, 0, 0). Here k is in the reciprocal axes of the conventional cell."]}, "run_times": {"relaxation_and_ground_state": ["The learned potential PET-MAD, first guess at the structure, which DFT may not use (6 atoms): 15 s on 4 vCPUs (Intel Xeon).", "Our DFT code, r²SCAN+rVV10 single point, 2 runs (6 atoms): 5 s (48 k-points) and 13 s (60 k-points, spin-polarised) on 4 vCPUs (Intel Xeon).", "Our DFT code, r²SCAN+rVV10 relaxation (6 atoms, 60 k-points, 10 steps): 29 s on 4 vCPUs (Intel Xeon).", "Our DFT code, r²SCAN+rVV10 relaxation (6 atoms, 252 k-points, 2 steps): 15 s on 16 vCPUs (Intel Xeon).", "Our DFT code, r²SCAN+rVV10 single point with band energies, 2 runs (6 atoms, 60 k-points): 8 s (bands at 10 k-points) and 11 s (bands at 134 k-points) on 4 vCPUs (Intel Xeon).", "Our DFT code, r²SCAN+rVV10+SOC single point with band energies (6 atoms, 48 k-points, bands at 13 k-points): 6 s on 16 vCPUs (AMD EPYC).", "Together these used 11 vCPU-minutes."]}}